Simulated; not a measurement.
{"formula": "Sr2Zr3O8", "space_group": "C2/m", "property": "point defect", "of": {"defect": "Zr on Sr's site"}, "method": {"name": "r²SCAN supercell at one k-point, searched from several starting structures in PBEsol, corrected for its size, and set against HSE06's band edges", "program": "VASP 6.6.1, with our DFT code for the band edges and the permittivity, and pydefect 0.10.1 for the correction"}, "notes": ["Charges from +2 to 0 were calculated, in a supercell of 65 atoms whose images lie 10.0 Å apart. There, at one mean-value k-point, away from Γ, VASP relaxed eleven defect structures with PBEsol, and then, with r²SCAN, the best at each charge that the defect held. A relaxation stops, often at its first step in the second functional, once it is predicted to gain under 4 meV more in the first or 8 meV in the second, and that gain is counted. One that runs out of steps may have up to 50 meV left. The size correction (after Kumagai and Oba) uses a static permittivity of 9.8 to 19.8 by axis.", "Where Zr has a partly filled d or f shell, its levels are less sure, since r²SCAN misplaces such a shell.", "The remaining notes are on the crystal's structure and ground state.", "The gap in r²SCAN is typically 20 to 30% too narrow, by our tests."], "caution": "Some of these results are doubtful; see the notes after them.", "structure": {"cell": {"a": 11.857, "b": 6.581, "c": 5.492, "beta": 110.93}, "sites": [["Sr", "4i", 0.2801, 0, 0.842], ["Zr", "2a", 0, 0, 0], ["Zr", "4h", 0, 0.2631, 0.5], ["O", "4i", 0.0966, 0, 0.4079], ["O", "4i", 0.3972, 0, 0.5465], ["O", "8j", 0.1037, 0.2163, 0.8916]], "relaxed_in": "r²SCAN", "starting_structure": "a guess, made by putting other elements into a structure that a learned potential had relaxed, and scaling its cell"}, "values": {"host_band_gap_eV": 5.5, "stable_charges": [2, 1, 0], "further_charges_may_be_stable": true, "transition_levels": [{"charges": "+2/+1", "above_valence_band_eV": 4.54, "below_conduction_band_eV": 0.96, "kind": "electron localised at the defect"}, {"charges": "+1/0", "above_valence_band_eV": null, "below_conduction_band_eV": null}], "formation_energy_with_fermi_level_at_valence_band_top_eV": {"+2": -7.52, "+1": -2.97, "0": null}, "formation_energy_with_fermi_level_in_mid_gap_eV": -2.01, "growth_for_these_energies": {"favours_the_defect": "most", "chemical_potentials_from_elements_at_0_K_eV": {"Zr": -0.37, "Sr": -1.27}, "in_equilibrium_with": ["the phases into which the crystal would decompose, in its place", "solid SrZrO₃ from the Materials Project", "solid Sr₂Zr₇O₁₆ from the Materials Project", "solid ZrO (structure by analogy)"]}, "opposite_growth": {"chemical_potentials_from_elements_at_0_K_eV": {"Zr": -9.05, "Sr": -5.61}, "in_equilibrium_with": ["the phases into which the crystal would decompose, in its place", "O₂ gas at 1000 K and 1 bar", "solid SrZrO₃ from the Materials Project", "solid Sr₂Zr₇O₁₆ from the Materials Project"], "adds_to_formation_energy_eV": 4.34}, "unpaired_electrons": {"+2": 0, "+1": 1}, "capture_of_a_carrier": {"charge_before": 1, "captures": "hole", "zero_phonon_line_eV": 4.54, "relaxation_energy_eV": 1.02, "mean_phonon_energy_meV": 63, "huang_rhys_factor": 16.1, "classical_barrier_to_nonradiative_capture_eV": 3.06, "emission_peak_if_radiative_eV": 3.53, "emission_width_at_300_K_eV": 0.65}}, "ground_state": {"method": "r²SCAN", "program": "our DFT code", "energy_above_hull_meV_per_atom": 62, "magnetic_order": "none"}, "notes_on_the_results": {"notes": ["Aligned by the mean electrostatic potential, HSE06's valence-band top lies 0.73 eV below r²SCAN's, and its conduction-band bottom 0.35 eV above r²SCAN's, whose gap is 4.42 eV with the supercell's settings. Unless it is said below, a deep level stays put while those edges move, so its depth changes by that edge's shift.", "At the level (+2/+1) the electron is localised on a pair of Zr that were 3.28 Å apart. Its energy is taken from the orbital that it fills, in the distorted cell with that orbital empty, since r²SCAN would spread it out, and moves with the conduction-band bottom from r²SCAN to HSE06. The level (+1/0) isn't given: a further electron may well be held like the one before it, but this method can't show how deeply. It isn't known whether the defect can turn negative.", "At a charge of +2, it has 6 O at 2.10 to 2.43 Å, where Sr had 6 O at 2.47 to 2.62 Å. At a charge of +1 the defect has the localised electron. It is shared by two Zr, which close from 3.28 to 3.11 Å and hold 41% and 28% of its orbital.", "These energies put the crystal 62 meV per atom above its competing phases of other formulas, so it is taken as level with them, which narrows the chemical potentials' range or fixes them.", "At a charge of +1 the defect can capture a hole from the valence-band top, which frees 4.54 eV. The atoms then move, by 1.9 amu^½ Å in mass-weighted distance, and give 1.02 eV to phonons, so the emission peaks at 3.53 eV. Of that relaxation, 0.43 eV is the correction for the cell's size, mostly for the ions' polarisation beyond it. The motion and its forces are only those within the cell. By the forces that set off that motion, the phonons' mean energy is 63 meV, and so the Huang–Rhys factor is 16. That makes the band 0.60 eV wide at half its height in the cold, and 0.65 eV at 300 K. The two states' parabolas cross 3.1 eV up, which is the classical barrier to capture without light. Any error in HSE06's gap passes into these energies. Stiff modes rule the phonons' mean energy, so the Huang–Rhys factor is a lower bound. The hole is taken from its band's edge, though by this method it first traps itself in this crystal, by 0.77 eV, which would lower the zero-phonon line by as much. In our tests in GaN, this method's emission peaks were 0.15 to 0.9 eV too low.", "These further numbers aren't settled. A state at a charge of 0 isn't counted, since this method can't put a further, loosely held electron on the same footing as the trapped first one. If it is counted, then by r²SCAN's own states, at +2, +1 and 0, without the trapped one, (+1/0) lies 0.17 eV below the conduction-band bottom. A carrier in a wide orbital is counted from its band edge there, and moves with it from r²SCAN to HSE06. The energy of so spread an electron depends on the cell. At its one k-point, the perfect crystal's lowest empty level lies 0.16 eV above the conduction-band bottom.", "By this method an electron also traps itself in the perfect crystal, by 0.35 eV, so no more than the rest of its depth binds it to the defect.", "These numbers aren't settled, and are only for information. With the Fermi level at the valence-band top, the formation energy came out at 2.46 eV or less at a charge of 0. A bound isn't a run's energy, but that of the next charge with a weakly bound carrier added.", "O₂ is taken as no richer than at 1000 K and 1 bar, and all else is at 0 K. With the Fermi level less than 3.76 eV above the valence-band top its energy is below zero, so it would form until it had pushed the Fermi level back. No growth is in equilibrium with so unstable a crystal. Its own atoms' chemical potentials are on average 0.06 eV higher than those that are used, and one element's may be many times that, which would shift the formation energies, but not the levels.", "Only the nearest neighbours are listed, so longer bonds may be left out. HSE06 often makes so wide a gap too narrow, by a few tenths of an eV or, in the widest, by over 2 eV, so levels may lie further from one edge or both than is given, and one just inside the true gap may be missed. The edges' error also passes into the formation energies of charged states, and of those with a shallow or localised carrier."], "on_the_method": {"known_error": "This sort of defect wasn't checked systematically, but donors' levels deeper than 0.1 eV were 0.4 eV from measured ones on average, and anion vacancies' 0.6 eV; formation energies were 0.5 eV off for Schottky and Frenkel pairs, nearly all in halides, and a like calculation of neutral oxygen vacancies was 0.8 eV off."}}, "run_times": {"this_property": ["Our DFT code, r²SCAN single point (13 atoms, 48 k-points): 6 s on 4 vCPUs (AMD EPYC).", "Our DFT code, HSE06 single point with band energies (13 atoms, 30 k-points, bands at 6 k-points): 82 s on 16 vCPUs (AMD EPYC).", "Our DFT code, r²SCAN single point with band energies (13 atoms, 100 k-points, bands at 4 k-points): 10 s on 4 vCPUs (AMD EPYC).", "Our DFT code, r²SCAN DFPT Γ-point phonons, permittivity and Born charges with their ground state (13 atoms, 48 k-points, further k-points of its own for the field's response): 20 s on 16 vCPUs (AMD EPYC).", "pydefect, finite-size charge corrections, 15 runs: 2 to 4 s each on 4 vCPUs (AMD EPYC), summing to 40 s.", "Its runs, timed or not, include those on the perfect crystal, and any on an element, but not those behind its hull of competing phases."]}}